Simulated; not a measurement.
{"title": "A matched pair for the selective deposition of Ru: Ru(tmm)(CO)₃, with SiMe₃(NMe₂) as the inhibitor, on O-covered W and on SiO₂", "precursor": "Ru(tmm)(CO)₃ [tricarbonyl(trimethylenemethane)ruthenium]", "inhibitor": "SiMe₃(NMe₂) [(dimethylamino)trimethylsilane]", "co-reactant": "H₂ [hydrogen]", "series": ["Selective deposition: Ru(tmm)(CO)₃ [tricarbonyl(trimethylenemethane)ruthenium], after SiMe₃(NMe₂) [(dimethylamino)trimethylsilane], on two surfaces. The first is each member in turn, and the second is amorphous SiO₂ with 4.1 OH per nm²"], "method": "Plane-wave PAW DFT, on periodic slabs. Learned potentials quenched any glass and proposed the poses and paths, and r²SCAN+rVV10 refined the lowest, so it gives the structures, bond lengths and charges. The other functionals' energies are single points on those structures, with hybrids only where the slab has a gap. A lower pose or path may exist, and only a few sorts of first reaction were searched. On a layer those were up to three sorts at what is left of the surface, and one attack on the inhibitor.", "known_errors": "Such calculations failed our test of whether they predict a measured selectivity. A kinetic rule, which we fixed beforehand, turned their energies into a call of growth on one surface, on the other, or with no selectivity. It was right for 22 of 50 published cases (44%), where always saying “no selectivity” is right for 25. Of the 25 selective cases it got 6 and had 3 backwards, and it called 9 of the other 25 selective. Where all the functionals agreed it was right for 19 of 38. On 24 further cases it got 11, as does that same guess. This tests the slabs, the energies and that rule together, and says nothing of any one energy's accuracy. The simpler comparisons of rates that are given here weren't tested themselves, and neither they nor the methods' agreement should be read as a forecast of whether or where a film grows. Each surface is one small, ideal patch, which is taken to stay as it is. A rate is that of the most reactive site that was found, however scarce, so a face with few such sites can seem as reactive as one with many. Steps, grain boundaries, dirt, later reactions, the precursor's decomposition in the gas and the growth of nuclei are left out, so a ratio of first steps' rates isn't a film's selectivity. This method's transition states missed our check against measurements: r²SCAN+rVV10 put 18 of 19, mostly of small molecules on silicon and metals, lower against the gas than experiments do, and was off by 0.38 eV on average (76% of their mean size, or 3.7 decades in a rate at 250 °C), and rev-vdW-DF2 by 0.30 eV (59%). A second check judged r²SCAN+rVV10's mean errors by pass marks that we fixed beforehand. Its measurements are mostly of small molecules, and its desorptions mostly of weakly bound ones, near 200 K. The 55 free-energy barriers to desorption from metals were 22% off, mostly too high, which passes, but is no better than guessing one value for all (rev-vdW-DF2 was 30% off, mostly too low, and misses). Without Au and Ag r²SCAN+rVV10's error is 32%, which would miss. The 31 on bare oxides and graphite were 18% off, which passes (rev-vdW-DF2 was 29% off, and misses). The 20 prefactors of desorption were 1.5 decades off, mostly too high, which only just passes, but is no better than guessing one value for all. The 16 free-energy barriers to a first reaction on metals were 26% off, mostly too low, which misses (rev-vdW-DF2 was 26% off, mostly too low, and misses). The 14 free-energy barriers to a layer's decomposition on metals were 51% off, mostly too high, which misses, and is no better than guessing one value for all (rev-vdW-DF2 was 50% off, and misses). The worst was four times too high, in a perfect layer that left its fragments no free site, and 3 more layers gave no value. The 10 chances that a precursor reacts at a collision were 4.2 decades off, too high in 8, which misses, and is no better than guessing one value for all (rev-vdW-DF2 was 4.0 decades off, too high in 8, and misses). About half of those references are our estimates from the dose that saturates a face, whereas the calculation is for its best site. The 12 chances that H₂ or CH₄ reacts at a collision with a metal were 1.6 decades off, too high in 12, which passes (rev-vdW-DF2 was 1.0 decades off, too high in 10, and passes). The 43 full layers' densities were 27% off, which misses. On metals the outcome was right for 42 of 43 molecules that react on heating, and 18 of 27 that leave whole, which misses. Another 5 of its slowest cases hadn't ended. No rate was checked for a precursor of Mo, Ru or Hf, on a native oxide, or for any precursor on a layer. The SiO₂ slab isn't in its lowest form. The values here count from the slab as it was prepared, unless they say otherwise.", "definitions": "Energies are electronic ones, in eV, with no zero-point term. A binding energy, a top and a reaction energy count from the surface and the molecule apart, and are negative where they lie lower. A reaction's top is its highest saddle, or what stands in for one, and its products may lie higher still. Its barrier is that top above the whole molecule's bound state, as it's given. No barrier was searched between that state and the gas or a path's start, so the desorption barrier is taken as the binding's size. A reaction's values are those of the site where its path was followed, and its product may lie lower at another. A table of the fastest reaction's rates takes each method's own fastest at each temperature. But on a layer each reaction's way in from the gas was followed too, and gives the top where it's the harder step. A layer's loss counts from the intact layer, with any co-reactant apart. It's that of one of the better-held molecules, so a weaker one may go sooner, and the last ones later. A method that has no value for it is given r²SCAN+rVV10's in the fates. Those and the uptakes are a freshly dosed layer's, before any co-reactant. A star marks what is bound to the surface, and ·H a molecule or ligand that has taken up a hydrogen.", "rates": {"about": "Rates are by transition-state theory, from each named method's energies on r²SCAN+rVV10's structures, with a value for each temperature. The spread is the range of the methods' logarithms. rev-vdW-DF2 and optB88-vdW are close kin, so their agreement shows little. Gases are ideal, with their translation, rigid rotation, symmetry number and spin. Calculated vibrations are r²SCAN+rVV10's harmonic ones, of the whole molecule and of the surface's light atoms that it engages. A small imaginary one counts as real, and any under 50 cm⁻¹ is raised to that. Estimated vibrations come from a rule of ours, which turns a gas's rigid motions into soft vibrations and is fitted to calculated ones, so their prefactors are only typical ones. On 919 calculated states, most of them outside that fit, it misses the free energy's thermal part by 12% on average (about 13-fold in a rate at 280 °C), and by far more with bulky ligands, so it's shifted to match a like calculated state where there is one. For a bulky precursor that is bonded or reacting on an insulator's layer, that shift instead comes from fits of ours to how tightly its structure is held, made on about 4,000 calculated states. With each face left out in turn, they miss those states' thermal part by 5% on average (about threefold in a rate at 250 °C). They're less sure in the most crowded states, and at a top that is no saddle. On a conductor's layer the same fits are used, and are less sure, since they were made on insulators. They're corrected there by half of their mean miss on the clean face, for that precursor or else for others. Every site is taken to cover 0.2 nm², to match the calculated one, to ignore its neighbours and to trap each molecule that strikes it while it's empty. Desorption follows from that by detailed balance. “At once” marks a constant over kT/h, about 10¹³ s⁻¹, where this theory fails and no spread is given. A reaction's rate is how fast an unreacted site is converted for good, if that were its only reaction. A product can fall back until its by-product leaves, or until a further step uses it up, which is assumed to take a second. Only the time that a site spends unreacted is counted, so a rate can exceed that step's. A layer's group that leaves as a molecule counts as lost only once it's in the gas. An H atom that splits off an arriving molecule on a metal is assumed not to return. The rate includes the wait for a molecule, so it can't exceed the collisions, and methods that all reach that limit may still differ on the barrier. Tunnelling, other conformers and a weakly bound molecule's free gliding are left out, so the spread isn't the whole error. These are single steps on an ideal face, and not rates of growth.", "celsius": [150, 250, 350], "pressures_Pa": {"precursor": 10, "inhibitor": 100, "co-reactant": 100}}, "surfaces": {"O-covered W": {"is": "W(110), with half a layer of O in threefold hollows (2×1)", "work_function_eV": {"r²SCAN+rVV10": 5.13}}, "SiO₂": {"is": "amorphous SiO₂ with 4.1 OH per nm²", "note": "This is one patch of 1.5 nm² of one glass, whose sites differ from each other and from other patches'. It has strained small rings, and hollows about 5 Å deep.", "its_form_here": "These are the values of another form of the surface, 0.02 eV below the prepared one in r²SCAN+rVV10, to which it relaxed once a molecule was taken off.", "slab's_band_edges_from_the_vacuum_eV": {"r²SCAN+rVV10": {"highest_filled": -7.92, "lowest_empty": -1.73}, "HSE06-D3(BJ)": {"highest_filled": -8.86, "lowest_empty": -1.55}}}}, "precursor_on_the_clean_surfaces": {"O-covered W": {"cell": "1.13 nm², 72 atoms before the gas, 3×3 k-points and 540 eV", "doubts": ["Some of these results are doubtful; see the notes after them."], "whole_molecule": {"held_by": "3 bonds between its C and the face's W, 3 bonds between its O and the face's W and 1 bond between its Ru and the face's W", "shortest_distances_Å": {"its C to the face's W": 2.18, "its O to the face's W": 2.1, "its Ru to the face's W": 3.07}, "its_most_stretched_bond": "C–O, by 21%", "bader_charge_of_the_bound_molecule_e": -1.36, "binding_energy_eV": {"r²SCAN+rVV10": -1.16, "rev-vdW-DF2": -0.77, "optB88-vdW": -0.75, "spread": "0.41 eV (35%)"}, "vibrations": "calculated", "desorption": {"log10_prefactor_per_second_at_250_C": 19.5, "log10_rate_constant_per_second": {"r²SCAN+rVV10": [6.1, 8.7, 10.4], "rev-vdW-DF2": [10.8, 12.5, "at once"], "optB88-vdW": [11.0, 12.6, "at once"], "spread": [4.9, 3.9, null]}}}, "fastest_reaction_by_r²SCAN+rVV10_at_250_C": {"equation": "Ru(tmm)(CO)₃ → Ru(CO)₃* + tmm*", "doubts": ["Some of these results are doubtful; see the notes after them."], "sort": "scission of its Ru–tmm bond", "lengths_at_its_top_Å": {"Ru–C, parting": 2.18}, "bader_charge_of_the_gas's_atoms_at_its_end_e": -0.6, "reaction_energy_eV": {"r²SCAN+rVV10": -2.47, "rev-vdW-DF2": -1.96, "optB88-vdW": -1.99, "spread": "0.51 eV (21%)"}, "vibrations": "calculated", "log10_prefactor_per_second_at_250_C": 14.7, "notes_on_the_results": {"doubts": ["One of its bonds parts where no saddle was located, so its saddle is that of another stage.", "Its saddle is very loose, or another motion's.", "Its reaction energy is that of a lower form of the product, to which no way was calculated."]}}, "other_reactions": [{"equation": "Ru(tmm)(CO)₃ → Ru(tmm)(CO)₂* + CO*", "doubts": ["Some of these results are doubtful; see the notes after them."], "r²SCAN+rVV10": {"reaction_energy_eV": -1.45}, "notes_on_the_results": {"doubts": ["At 250 °C its product mostly falls back.", "Another proposed path, which might be lower, came to nothing in DFT.", "Its saddle is very loose, or another motion's."]}}, {"equation": "Ru(tmm)(CO)₃ → C₇H₅O₃Ru* + H*, by C–H scission, on the face's metal atoms", "doubts": ["Some of these results are doubtful; see the notes after them."], "r²SCAN+rVV10": {"reaction_energy_eV": -1.25}, "notes_on_the_results": {"doubts": ["Its saddle is very loose, or another motion's."]}}], "notes_on_the_results": {"doubts": ["The bound molecule has a bond far longer than in the gas (C–O, by 21%), so it's only loosely called whole.", "The lowest pose, at -1.60 eV in r²SCAN+rVV10, has one of the molecule's own bonds open. It isn't taken as the bound molecule, as a reaction's path opens such a bond on its way. That can be easy, and a molecule that settles in that pose is held more firmly, and may face higher barriers, than is given."]}}, "SiO₂": {"cell": "1.45 nm², 101 atoms before the gas, 1×1 k-points and 540 eV", "whole_molecule": {"held_by": "1 hydrogen bond between its O and the face's H", "shortest_distances_Å": {"its O to the face's H": 2.04}, "bader_charge_of_the_bound_molecule_e": 0.04, "binding_energy_eV": {"r²SCAN+rVV10": -0.86, "rev-vdW-DF2": -0.73, "optB88-vdW": -1.06, "HSE06-D3(BJ)": -0.93, "ωB97M-V": -0.89, "spread": "0.33 eV (38%)"}, "vibrations": "calculated", "desorption": {"log10_prefactor_per_second_at_250_C": 17.6, "log10_rate_constant_per_second": {"r²SCAN+rVV10": [8.8, 10.5, 11.6], "rev-vdW-DF2": [10.3, 11.7, 12.7], "optB88-vdW": [6.3, 8.5, 9.9], "HSE06-D3(BJ)": [7.9, 9.8, 11.0], "ωB97M-V": [8.4, 10.2, 11.4], "spread": [4.0, 3.2, 2.8]}}}, "fastest_reaction_by_r²SCAN+rVV10_at_250_C": {"equation": "O–H* + Ru(tmm)(CO)₃ → O–Ru(CO)₃(tmm·H)*", "doubts": ["Some of these results are doubtful; see the notes after them."], "sort": "addition of the face's O–H to its tmm ligand and its Ru", "lengths_at_its_top_Å": {"O–H, parting": 1.51, "H–C, forming": 1.3, "Ru–O, forming": 3.41}, "bader_charge_of_the_gas's_atoms_at_its_end_e": 0.73, "reaction_energy_eV": {"r²SCAN+rVV10": -1.23, "rev-vdW-DF2": -1.05, "optB88-vdW": -1.39, "HSE06-D3(BJ)": -1.19, "ωB97M-V": -1.33, "spread": "0.34 eV (28%)"}, "vibrations": "calculated", "log10_prefactor_per_second_at_250_C": 12.0, "notes_on_the_results": {"doubts": ["By r²SCAN+rVV10 at 250 °C its product mostly falls back, so its rate rests on the assumed further step, and would be higher if that is quicker.", "Its reaction energy is that of a lower form of the product, to which no way was calculated."]}}, "other_reactions": [{"equation": "Ru(tmm)(CO)₃ → Ru(tmm)(CO)₂* + CO", "doubts": ["Some of these results are doubtful; see the notes after them."], "r²SCAN+rVV10": {"reaction_energy_with_the_by_product_in_the_gas_eV": 0.93}, "notes_on_the_results": {"doubts": ["Its saddle is very loose, or another motion's."]}}]}}, "inhibitor_on_the_clean_surfaces": {"O-covered W": {"cell": "1.13 nm², 72 atoms before the gas, 3×3 k-points and 540 eV", "whole_molecule": {"held_by": "no bond or hydrogen bond, going by distances", "shortest_distances_Å": {"its H to the face's W": 2.93}, "bader_charge_of_the_bound_molecule_e": 0.07, "binding_energy_eV": {"r²SCAN+rVV10": -0.85, "rev-vdW-DF2": -0.71, "optB88-vdW": -0.89, "spread": "0.18 eV (21%)"}, "vibrations": "calculated", "desorption": {"log10_prefactor_per_second_at_250_C": 17.8, "log10_rate_constant_per_second": {"r²SCAN+rVV10": [8.9, 10.6, 11.7], "rev-vdW-DF2": [10.6, 12.0, 12.9], "optB88-vdW": [8.4, 10.2, 11.4], "spread": [2.2, 1.8, 1.5]}}}, "fastest_reaction_by_r²SCAN+rVV10_at_250_C": {"equation": "SiMe₃(NMe₂) → C₅H₁₄NSi* + H*, by C–H scission, on the face's metal atoms", "doubts": ["Some of these results are doubtful; see the notes after them."], "sort": "scission of one of its C–H bonds on the face's metal atoms", "lengths_at_its_top_Å": {"C–H, parting": 2.06}, "bader_charge_of_the_gas's_atoms_at_its_end_e": 0.01, "vibrations": "calculated", "log10_prefactor_per_second_at_250_C": 13.6, "notes_on_the_results": {"doubts": ["By r²SCAN+rVV10 at 250 °C its H could return within a second, so its rate holds only if that H is carried off.", "Another proposed path, which might be lower, came to nothing in DFT.", "Its reaction energy is that of a lower form of the product, to which no way was calculated."]}}, "other_reactions": [{"equation": "SiMe₃(NMe₂) → SiMe₃* + NMe₂*"}]}, "SiO₂": {"cell": "1.45 nm², 101 atoms before the gas, 1×1 k-points and 540 eV", "whole_molecule": {"held_by": "1 hydrogen bond between its N and the face's H", "shortest_distances_Å": {"its N to the face's H": 1.61}, "its_most_stretched_bond": "Si–N, by 3%", "bader_charge_of_the_bound_molecule_e": 0.12, "binding_energy_eV": {"r²SCAN+rVV10": -1.08, "rev-vdW-DF2": -1.06, "optB88-vdW": -1.3, "HSE06-D3(BJ)": -1.18, "ωB97M-V": -1.06, "spread": "0.24 eV (22%)"}, "vibrations": "calculated", "desorption": {"log10_prefactor_per_second_at_250_C": 18.4, "log10_rate_constant_per_second": {"r²SCAN+rVV10": [6.5, 8.8, 10.3], "rev-vdW-DF2": [6.8, 9.0, 10.5], "optB88-vdW": [4.0, 6.7, 8.6], "HSE06-D3(BJ)": [5.4, 7.9, 9.6], "ωB97M-V": [6.9, 9.1, 10.6], "spread": [2.9, 2.4, 2.0]}}}, "fastest_reaction_by_r²SCAN+rVV10_at_250_C": {"equation": "O–H* + SiMe₃(NMe₂) → O–SiMe₃* + HNMe₂", "doubts": ["Some of these results are doubtful; see the notes after them."], "sort": "exchange of its NMe₂ with the face's O–H", "lengths_at_its_top_Å": {"O–H, parting": 2.16, "H–N, forming": 1.02, "Si–O, forming": 1.93}, "reaction_energy_with_the_by_product_in_the_gas_eV": {"r²SCAN+rVV10": -0.99, "rev-vdW-DF2": -0.92, "optB88-vdW": -1.02, "HSE06-D3(BJ)": -1.01, "ωB97M-V": -1.0, "spread": "0.10 eV (10%)"}, "desorption_barrier_of_the_by_product_eV": {"r²SCAN+rVV10": 0.51, "rev-vdW-DF2": 0.47, "optB88-vdW": 0.66, "HSE06-D3(BJ)": 0.54, "ωB97M-V": 0.54, "spread": "0.19 eV (37%)"}, "vibrations": "calculated", "log10_prefactor_per_second_at_250_C": 12.1, "notes_on_the_results": {"doubts": ["An approximate top stands in for its transition state, so its rate is rough.", "Its top is a saddle that a separate search of ours found, and wasn't converged again here."]}}}}, "inhibitor_layers": {"O-covered W": {"form": "a layer of SiC₃H₉ and C₂H₆N from SiMe₃(NMe₂), held by Si–O bonds (SiMe₃(NMe₂) → SiC₃H₉* + C₂H₆N*)", "molecules_in_the_cell": 2, "molecules_per_nm2": 1.2, "height_Å": 3.8, "bonds_to_the_face_of_its_largest_fragment": {"Si–O": {"for_each_molecule": 1.0, "mean_Å": 1.71}}, "share_of_the_face_hidden_from_above": 0.63, "widest_opening_from_above_Å": 3.4, "widest_opening_with_one_missing_Å": 8.9, "energy_of_adding_the_first_eV": {"r²SCAN+rVV10": -1.96, "rev-vdW-DF2": -1.7, "optB88-vdW": -1.84, "spread": "0.26 eV (13%)"}, "loss_by_heat": {"equation": "C₃H₉Si* → CH₃* + C₂H₆Si*", "doubts": ["Only the scission of one of each molecule's Si–C bonds was searched. Its other bonds may part far sooner.", "Some of these results are doubtful; see the notes after them."], "reaction_energy_eV": {"r²SCAN+rVV10": 0.58, "rev-vdW-DF2": 0.61, "optB88-vdW": 0.78, "spread": "0.20 eV (34%)"}, "vibrations": "calculated and estimated", "log10_rate_of_crossing_its_top_per_molecule_per_second": {"r²SCAN+rVV10": [-9.2, -4.9, -2.1], "rev-vdW-DF2": [-8.0, -4.0, -1.3], "optB88-vdW": [-9.1, -4.9, -2.1], "spread": [1.2, 0.9, 0.8]}, "notes_on_the_results": {"doubts": ["By r²SCAN+rVV10 at 250 °C its product mostly falls back, so its rate of crossing is an upper limit on its decomposing by this path.", "In C₃H₉Si* → CH₃* + C₂H₆Si* nothing was followed to the gas. Its products lie where the path ended, which may be far above their lowest places. So the molecule may decompose nearly as fast as it crosses that top."]}}}, "SiO₂": {"form": "a layer of SiC₃H₉ from SiMe₃(NMe₂), held by Si–O bonds, in place of some of the face's H (SiMe₃(NMe₂) + H* → SiC₃H₉* + C₂H₇N)", "molecules_in_the_cell": 4, "molecules_per_nm2": 2.8, "bonds_to_the_face": {"Si–O": {"for_each_molecule": 1.0, "mean_Å": 1.67}}, "share_of_the_face_hidden_from_above": 0.79, "widest_opening_from_above_Å": 3.2, "widest_opening_with_one_missing_Å": 5.1, "face's_protons_left_in_the_cell": {"O–H": 2}, "energy_of_adding_the_first_eV": {"r²SCAN+rVV10": -1.06, "rev-vdW-DF2": -0.97, "optB88-vdW": -1.11, "HSE06-D3(BJ)": -1.12, "ωB97M-V": -1.06, "spread": "0.15 eV (14%)"}, "loss_by_heat": {"equation": "C₃H₉OSi* + H* → C₃H₁₀OSi", "doubts": ["Some of these results are doubtful; see the notes after them."], "reaction_energy_with_the_by_product_in_the_gas_eV": {"r²SCAN+rVV10": 2.16, "rev-vdW-DF2": 1.95, "optB88-vdW": 2.21, "HSE06-D3(BJ)": 2.31, "ωB97M-V": 2.17, "spread": "0.36 eV (17%)"}, "vibrations": "calculated and estimated", "log10_rate_per_molecule_per_second": {"r²SCAN+rVV10": [-5.6, -1.4, 1.1], "rev-vdW-DF2": [-3.7, -0.4, 1.9], "optB88-vdW": [-6.0, -1.5, 1.2], "HSE06-D3(BJ)": [-7.2, -2.5, 0.2], "ωB97M-V": [-5.7, -1.7, 0.8], "spread": [3.5, 2.1, 1.7]}, "notes_on_the_results": {"doubts": ["Its top has no imaginary vibration among the atoms that were moved, so it's very flat, or needs more of the face to move.", "A path with a saddle 0.28 eV lower was passed over, for its poorer product or its other stages.", "The step C₃H₉OSi* + H* → C₃H₁₀OSi uses up a cell's 2 remaining acidic H, so by itself it can take at most 2 of its 4 molecules, and only thins the layer.", "The layer is crowded, in that its weakest molecule gains 0.4 eV less than a lone one in r²SCAN+rVV10. Any one molecule's loss can relieve that, so a fast loss may only thin the layer."]}}, "loss_by_H₂": {"equation": "C₃H₉Si* + H₂ → C₃H₁₀Si + H*", "doubts": ["Some of these results are doubtful; see the notes after them."], "reaction_energy_with_the_by_product_in_the_gas_eV": {"rev-vdW-DF2": 1.13, "optB88-vdW": 1.4, "HSE06-D3(BJ)": 1.21, "ωB97M-V": 1.29}, "vibrations": "calculated", "log10_rate_per_molecule_per_second": {"rev-vdW-DF2": [-24.9, -19.4, -15.7], "optB88-vdW": [-25.6, -20.0, -16.1], "HSE06-D3(BJ)": [-25.7, -16.2], "ωB97M-V": [-27.4, -21.4, -17.4]}, "notes_on_the_results": {"doubts": ["The layer is crowded, in that its weakest molecule gains 0.4 eV less than a lone one in r²SCAN+rVV10. Any one molecule's loss can relieve that, so a fast loss may only thin the layer."]}}}}, "precursor_on_a_full_layer": {"O-covered W": {"cell": "1.70 nm², with 152 atoms in the slab and its layer, 2×2 k-points and a cutoff of 540 eV", "doubts": ["Some of these results are doubtful; see the notes after them."], "whole_molecule": {"held_by": "bonding of its C to the face's W, bonding of its O to the face's W and bonding of its Ru to the face's W", "shortest_distances_Å": {"its O to the face's W": 2.21, "its C to the face's W": 2.07}, "height_of_its_Ru_above_the_undisturbed_layer's_highest_heavy_atom_Å": -1.0, "bader_charge_of_the_bound_molecule_e": -1.81, "binding_energy_eV": {"r²SCAN+rVV10": -0.89, "rev-vdW-DF2": -0.45, "optB88-vdW": -0.44, "spread": "0.45 eV (51%)"}, "vibrations": "estimated", "desorption": {"log10_prefactor_per_second_at_250_C": 19.9, "log10_rate_constant_per_second": {"r²SCAN+rVV10": [10.4, 12.2, "at once"], "rev-vdW-DF2": ["at once", "at once", "at once"], "optB88-vdW": ["at once", "at once", "at once"]}}}, "reactions": "No attack on the inhibitor was searched, since none of the usual sorts suits it and this precursor. The clean face's reaction Ru(tmm)(CO)₃ → Ru(CO)₃* + tmm* wasn't searched here. The clean face's reaction Ru(tmm)(CO)₃ → C₇H₅O₃Ru* + H*, by C–H scission, on the face's metal atoms wasn't searched here. The products of scission of its Ru–CO bond didn't keep their bonds as DFT relaxed them.", "notes_on_the_results": {"doubts": ["The search moved inhibitors by up to 2.7 Å across the face, and the energies include that. No barrier to those moves was calculated, so the layer may block more than this shows."]}}, "SiO₂": {"note": "These take the layer as given, though r²SCAN+rVV10 doesn't show it to stay at 350 °C.", "cell": "1.45 nm², with 149 atoms in the slab and its layer, 1×1 k-points and a cutoff of 540 eV", "not_searched": ["No attack on the inhibitor was searched, since none of the usual sorts suits it and this precursor."], "whole_molecule": {"held_by": "no bond or hydrogen bond, going by distances", "shortest_distances_Å": {"its O to the face's Si": 3.42}, "height_of_its_Ru_above_the_undisturbed_layer's_highest_heavy_atom_Å": 1.5, "bader_charge_of_the_bound_molecule_e": -0.02, "binding_energy_eV": {"r²SCAN+rVV10": -0.53, "rev-vdW-DF2": -0.45, "optB88-vdW": -0.72, "HSE06-D3(BJ)": -0.57, "ωB97M-V": -0.59, "spread": "0.27 eV (51%)"}, "vibrations": "estimated", "desorption": {"log10_rate_constant_per_second": {"r²SCAN+rVV10": [12.6, "at once", "at once"], "rev-vdW-DF2": ["at once", "at once", "at once"], "optB88-vdW": [10.3, 11.7, 12.6], "HSE06-D3(BJ)": [12.1, "at once", "at once"], "ωB97M-V": [11.8, 12.9, "at once"]}}}, "other_reactions": [{"equation": "O–H* + Ru(tmm)(CO)₃ → O–Ru(CO)₃(tmm·H)*", "doubts": ["Some of these results are doubtful; see the notes after them."], "r²SCAN+rVV10": {"reaction_energy_eV": 1.49}, "notes_on_the_results": {"doubts": ["At 250 °C its product mostly falls back.", "Its saddle wasn't followed down to the reactants and the products."]}}]}}, "precursor_on_a_layer_with_one_molecule_missing": {"O-covered W": {"cell": "1.70 nm², with 130 atoms in the slab and its layer, 2×2 k-points and a cutoff of 540 eV", "not_searched": ["No attack on the inhibitor was searched, since none of the usual sorts suits it and this precursor.", "The clean face's reaction Ru(tmm)(CO)₃ → Ru(CO)₃* + tmm* wasn't searched here.", "The clean face's reaction Ru(tmm)(CO)₃ → C₇H₅O₃Ru* + H*, by C–H scission, on the face's metal atoms wasn't searched here."], "whole_molecule": {"held_by": "no bond or hydrogen bond, going by distances", "shortest_distances_Å": {"its H to the face's W": 2.96}, "height_of_its_Ru_above_the_undisturbed_layer's_highest_heavy_atom_Å": 1.4, "bader_charge_of_the_bound_molecule_e": -0.01, "binding_energy_eV": {"r²SCAN+rVV10": -0.79, "rev-vdW-DF2": -0.66, "optB88-vdW": -0.87, "spread": "0.21 eV (27%)"}, "vibrations": "estimated", "desorption": {"log10_prefactor_per_second_at_250_C": 17.6, "log10_rate_constant_per_second": {"r²SCAN+rVV10": [9.4, 11.0, 12.0], "rev-vdW-DF2": [11.0, 12.3, "at once"], "optB88-vdW": [8.5, 10.3, 11.4], "spread": [2.5, 2.0, null]}}}}, "SiO₂": {"note": "These take the layer as given, though r²SCAN+rVV10 doesn't show it to stay at 350 °C.", "cell": "1.45 nm², with 137 atoms in the slab and its layer, 1×1 k-points and a cutoff of 540 eV", "not_searched": ["No attack on the inhibitor was searched, since none of the usual sorts suits it and this precursor."], "whole_molecule": {"held_by": "no bond or hydrogen bond, going by distances", "shortest_distances_Å": {"its H to the face's Si": 3.04}, "height_of_its_Ru_above_the_undisturbed_layer's_highest_heavy_atom_Å": 0.5, "bader_charge_of_the_bound_molecule_e": -0.01, "binding_energy_eV": {"r²SCAN+rVV10": -0.66, "rev-vdW-DF2": -0.52, "optB88-vdW": -0.85, "HSE06-D3(BJ)": -0.64, "ωB97M-V": -0.72, "spread": "0.33 eV (50%)"}, "vibrations": "estimated", "desorption": {"log10_prefactor_per_second_at_250_C": 17.6, "log10_rate_constant_per_second": {"r²SCAN+rVV10": [11.0, 12.3, "at once"], "rev-vdW-DF2": [12.6, "at once", "at once"], "optB88-vdW": [8.8, 10.5, 11.6], "HSE06-D3(BJ)": [12.4, "at once"], "ωB97M-V": [10.4, 11.8, 12.7]}}}, "fastest_reaction_by_r²SCAN+rVV10_at_250_C": {"equation": "O–H* + Ru(tmm)(CO)₃ → O–Ru(CO)₃(tmm·H)*", "doubts": ["Some of these results are doubtful; see the notes after them."], "sort": "addition of the face's O–H to its tmm ligand and its Ru", "lengths_at_its_top_Å": {"O–H, parting": 1.6, "H–C, forming": 1.22}, "reaction_energy_eV": {"rev-vdW-DF2": 0.03, "optB88-vdW": -0.38, "HSE06-D3(BJ)": -0.05, "ωB97M-V": -0.35}, "vibrations": "estimated", "log10_prefactor_per_second_at_250_C": 12.5, "notes_on_the_results": {"doubts": ["By r²SCAN+rVV10 at 250 °C its product mostly falls back, so its rate rests on the assumed further step, and would be higher if that is quicker."]}}, "other_reactions": [{"equation": "Ru(tmm)(CO)₃ → Ru(tmm)(CO)₂* + CO", "r²SCAN+rVV10": {"reaction_energy_with_the_by_product_in_the_gas_eV": 1.1}}]}}, "comparison": {"about": "These are calculated steps on ideal slabs, and no forecast of whether or where a film grows, even where the methods agree. A rule that we built on such steps called 22 of 50 published cases of selective deposition rightly (44%), where always saying “no selectivity” gets 25. What follows comes from the same states as the rates above. The precursor's uptake is how often an empty site gains it for at least a second. Where the bound molecule stays that long, every collision is assumed to count, less any that a calculated saddle before that state turns back. Otherwise it's the collisions times the chance of its likeliest reaction that leaves its central atom there. It has a range where a product can fall back or carry that atom off, or where the whole molecule, if it ignored its neighbours, would fill most sites but leaves within a second, as the further step that uses that state up takes a second or no time. Where r²SCAN+rVV10 has a by-product leave within that second, its calculated exit is the further step, and gives no range. By our own criterion the inhibitor stays where a lone molecule takes the layer's form within 100 s at 100 Pa, and then can't return to the gas within a second. A form that loses an H to a metal, or an acidic one to a bare metallic nitride's N or a metal's adsorbed O (whose hop to the metal is assumed), stays instead unless it's over 0.2 eV uphill in free energy, with that H adsorbed or gone as H₂ at 0.1 Pa, and always where we lack the H's energy. The layer is then taken to be complete, unless heat removes one of its molecules, or takes one over the top of a scission on a metal (other than a β hydrogen's), within a second, which may only thin it, and the precursor then has no rate. Nor has it where a form that wouldn't last crosses such a top, or loses one of two fragments other than H, sooner than it returns to the gas. Otherwise, where no form stays the surface is taken to be clean, though a few molecules may still break there, and where only another form does, whose layer wasn't calculated, the precursor has no rate. A layer is full by our own cut-off on what a further molecule gains, and a missing molecule's site is as it was before the inhibitor came. Further bonds, cross-links and reactions of a molecule's leftover ligands are left out, and only a few sorts of loss were searched. A form that has given off a by-product is assumed not to return, though on a hydroxylated oxide it might, by taking a neighbouring OH's proton.", "the_inhibitor's_fate": {"O-covered W": {"note": "These leave out a possible way of decomposing, which wasn't searched.", "r²SCAN+rVV10": ["stays", "stays", "stays"], "rev-vdW-DF2": ["reacts too slowly to stay", "reacts too slowly to stay", "reacts too slowly to stay"], "optB88-vdW": ["stays", "stays", "stays"]}, "SiO₂": {"r²SCAN+rVV10": ["stays", "stays", "is thinned by heat"], "rev-vdW-DF2": ["stays", "stays", "is thinned by heat"], "optB88-vdW": ["stays", "stays", "is thinned by heat"], "HSE06-D3(BJ)": ["stays", "stays", "is thinned by heat"], "ωB97M-V": ["stays", "stays", "is thinned by heat"]}}, "log10_of_the_precursor's_uptake_on_O-covered W_over_that_on_SiO₂": {"without the inhibitor": {"r²SCAN+rVV10": ["4.8 to 7.6", "2.6 to 8.0", "1.7 to 9.4"], "rev-vdW-DF2": ["0.6 to 7.8", "0.5 to 7.9", "0.5 to 8.5"], "optB88-vdW": ["-2.0 to 4.0", "-1.5 to 4.9", "-1.1 to 6.0"], "spread": [6.8, 4.1, 3.4]}}, "at_250_C": {"the inhibitor": "By r²SCAN+rVV10, on O-covered W the inhibitor stays, and on SiO₂ it stays. On O-covered W the layer may decompose far sooner than calculated, by a scission that wasn't searched. On O-covered W no rate is given for the layer's loss by H₂. On SiO₂ the inhibitor's own barrier is rough, as its top is no saddle. On SiO₂ heat removes a better-held molecule of the layer in very roughly 10^1 s (C₃H₉OSi* + H* → C₃H₁₀OSi, +2.2 eV), but that uses up the acidic H, and so only thins it. What that leaves can differ from the calculated gap. On SiO₂ one more molecule would still lower the free energy, by about 0.5 eV. On SiO₂ our full layer is denser than most measured trimethylsilyl layers on silica, so a real one may block far less. By rev-vdW-DF2, on O-covered W it reacts too slowly to stay.", "without the inhibitor": "By r²SCAN+rVV10, on O-covered W the precursor is taken up by reacting (Ru(tmm)(CO)₃ → Ru(CO)₃* + tmm*), at about 10^-1 s⁻¹, or at about 10^4 s⁻¹ if the product of another path (Ru(tmm)(CO)₃ → Ru(tmm)(CO)₂* + CO*), which can fall back, is used up at once. On O-covered W part of that reaction's way has no calculated top, so the rate may be too high. On O-covered W that reaction may have an easier way than the one that is given, so the rate may be too low. On SiO₂ the precursor is taken up by reacting (O–H* + Ru(tmm)(CO)₃ → O–Ru(CO)₃(tmm·H)*), at about 10^-4 s⁻¹. Its calculated uptake is at least tenfold faster on O-covered W by r²SCAN+rVV10, but left undecided between the two by rev-vdW-DF2 and optB88-vdW."}}}